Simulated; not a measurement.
{"formula": "SnTe", "space_group": "Pnma", "property": "point defect", "of": {"defect": "Sn vacancy"}, "method": {"name": "r²SCAN+rVV10 supercell at one k-point, searched from several starting structures in PBEsol, corrected for its size, and set against HSE06's band edges", "program": "VASP 6.6.1, with our DFT code for the band edges and the permittivity, and pydefect 0.10.1 for the correction", "known_error": "This sort of defect wasn't checked systematically, but donors' levels deeper than 0.1 eV were 0.4 eV from measured ones on average, and anion vacancies' 0.6 eV; formation energies were 0.5 eV off for Schottky and Frenkel pairs, nearly all in halides, and a like calculation of neutral oxygen vacancies was 0.8 eV off."}, "notes": ["Charges from +2 to −2 were calculated, in a supercell of 48 atoms whose images lie 9.5 Å apart. There, at one mean-value k-point, away from Γ, VASP relaxed 36 defect structures with PBEsol, and then, with r²SCAN+rVV10, the best at each charge that the defect held. A relaxation stops, often at its first step in the second functional, once it is predicted to gain under 4 meV more in the first or 8 meV in the second, and that gain is counted. One that runs out of steps may have up to 50 meV left. The size correction (after Kumagai and Oba) uses a static permittivity of 26 to 54 by axis.", "At a charge of 0 or above, the vacancy's holes can bond the anions around it in many ways. So further starting structures brought those anions together, or moved one towards the empty site. The most promising new structures, if any, were also relaxed in r²SCAN+rVV10, and count where it finds them clearly lower. A still lower one isn't ruled out.", "Only the nearest neighbours are listed, so longer bonds may be left out."], "caution": "Some of these results are doubtful; see the notes after them.", "structure": {"cell": {"a": 12.256, "b": 4.429, "c": 4.748}, "sites": [["Sn", "4c", 0.12, 0.25, 0.0922], ["Te", "4c", 0.358, 0.25, 0.0112]], "relaxed_in": "r²SCAN+rVV10", "starting_structure": "a calculated one from the Open Quantum Materials Database"}, "values": {"host_band_gap_eV": 0.47, "stable_charges": [0, -1, -2], "transition_levels": [{"charges": "0/-1", "above_valence_band_eV": 0.0, "below_conduction_band_eV": 0.46, "kind": "shallow acceptor"}, {"charges": "-1/-2", "above_valence_band_eV": 0.01, "below_conduction_band_eV": 0.46, "kind": "shallow acceptor"}], "formation_energy_with_fermi_level_at_valence_band_top_eV": {"0": 1.0, "-1": 1.0, "-2": 1.01}, "formation_energy_with_fermi_level_in_mid_gap_eV": 0.55, "growth_for_these_energies": {"favours_the_defect": "most", "chemical_potentials_from_elements_at_0_K_eV": {"Sn": -0.36}, "in_equilibrium_with": ["solid Sn₄Te₅ (structure by analogy)"]}, "opposite_growth": {"chemical_potentials_from_elements_at_0_K_eV": {"Sn": 0.0}, "in_equilibrium_with": ["elemental Sn"], "adds_to_formation_energy_eV": 0.36}}, "ground_state": {"method": "r²SCAN+rVV10", "program": "our DFT code", "energy_above_hull_meV_per_atom": 13, "magnetic_order": "none"}, "notes_on_the_results": {"notes": ["Aligned by the mean electrostatic potential, HSE06's valence-band top lies 0.11 eV below r²SCAN+rVV10's, and its conduction-band bottom 0.08 eV above r²SCAN+rVV10's, whose gap is 0.27 eV with the supercell's settings. These values leave out spin–orbit coupling, which narrows the ground state's gap by 0.08 eV. Unless it is said below, a deep level stays put while those edges move, so its depth changes by that edge's shift.", "The level (0/−1) is shallow: no deeper state of its hole was found by a search that began in PBEsol, and a hydrogen-like model with a calculated band mass of 0.25 free-electron masses binds it by under 0.01 eV. The level (−1/−2) is shallow: no deeper state of its hole was found by a search that began in PBEsol, and a hydrogen-like model with a calculated band mass of 0.25 free-electron masses binds it by roughly 0.01 eV.", "At a charge of −2, its 5 nearest Te (at first 2.94 to 3.55 Å away) move by under 0.05 Å on average.", "At a charge of 0 it or the atoms near it can rearrange, but the best such structure that was found misses being stable by 0.10 eV where it comes nearest: one Te atom nearby moves 1.0 Å towards the site, and then has 1 Te at 2.85 Å and 2 Sn at 2.97 to 3.13 Å.", "With the Fermi level at the valence-band top, the formation energy is 1.45 eV at a charge of +2 and 1.66 eV at +1. By these runs those charges are never stable, and in a larger cell the defect may not keep them.", "The remaining notes are on the crystal's structure and ground state.", "The crystal lies 13 meV per atom above another structure of this formula, a measured one (COD 4031692) in space group Fm-3m.", "In r²SCAN+rVV10, a gap as narrow as this crystal's is often half the real one, or less."]}, "run_times": {"this_property": ["Our DFT code, r²SCAN single point, 2 runs (8 atoms): 8 s (40 k-points) and 15 s (168 k-points) on 4 vCPUs (AMD EPYC).", "Our DFT code, r²SCAN single point with band energies (8 atoms, 100 k-points, bands at 121 k-points): 8 s on 16 vCPUs (AMD EPYC).", "Our DFT code, r²SCAN single point with band energies, 4 runs (8 atoms): from 10 s (72 k-points, bands at 4 k-points) to 14 s (100 k-points, bands at 10 k-points) on 4 vCPUs, summing to 48 s.", "Our DFT code, HSE06 single point with band energies (8 atoms, 72 k-points, bands at 8 k-points): 3.0 min on 16 vCPUs (AMD EPYC).", "Our DFT code, r²SCAN DFPT Γ-point phonons, permittivity and Born charges with their ground state (8 atoms, 168 k-points, further k-points of its own for the field's response): 1.7 min on 16 vCPUs (AMD EPYC).", "pydefect, finite-size charge corrections, 22 runs: 2 to 4 s each on 4 vCPUs (Intel Xeon), summing to 52 s.", "Its runs, timed or not, include those on the perfect crystal, and any on an element, but not those behind its hull of competing phases."]}}